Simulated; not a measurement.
{"formula": "Zn2Mo3O8", "space_group": "P6_3mc", "property": "infrared spectrum", "method": {"name": "r²SCAN+U (U = 2.7 eV on Mo), from the harmonic vibrations at Γ and the Born charges", "program": "dft", "known_error": "In our tests of r²SCAN on 200 measured infrared and Raman lines of 41 crystals, half of the frequencies were within 1.6% and nine in ten within 7%, soft ones worst, but no intensity was compared with a measurement."}, "notes": ["By symmetry, the optical modes are 13E2, seen in Raman spectra alone; 9A1 + 12E1, seen in both Raman and infrared spectra; and 3A2 + 10B1 + 3B2, seen in neither.", "The lines are at their harmonic, transverse frequencies. Stability away from Γ wasn't calculated. Only some are described one by one, mostly the strongest. Intensities are areas, averaged over directions and for a mole of the formula as it's written. A relative one has the largest as 100, and is null where symmetry forbids the line. Brackets give the direction of the field that is absorbed. Only the main shares of the kinetic energy are given. A line with no motion named may still stretch bonds.", "The remaining notes are on the crystal's structure and ground state.", "In our tests on oxides, the gap in r²SCAN with a U missed measured ones by 0.5 eV on average, and was about as often too wide as too narrow.", "A U works against bonds between atoms of Mo or W, and favours moments in their place: in our tests with r²SCAN, it removed the pairs of MoO₂'s measured structure, and took the real La₂Mo₂O₇ from 9 to 67 meV per atom above the hull. This crystal has such bonds, so its energy above the hull is probably too high."], "structure": {"cell": {"a": 5.773, "c": 9.91}, "sites": [["Zn", "2b", "1/3", "2/3", 0], ["Zn", "2b", "1/3", "2/3", 0.4318], ["Mo", "6c", 0.1454, 0.8546, 0.6982], ["O", "2a", 0, 0, 0.0554], ["O", "2b", "1/3", "2/3", 0.8039], ["O", "6c", 0.1669, 0.8331, 0.3146], ["O", "6c", 0.4882, 0.5118, 0.5831]], "relaxed_in": "r²SCAN+U (U = 2.7 eV on Mo)", "starting_structure": "a measured one from the Crystallography Open Database"}, "values": {"infrared_active_lines": 21, "strongest_line_cm-1": 439, "its_intensity_km_per_mol": 2343, "total_intensity_km_per_mol": 9397, "highest_polar_longitudinal_frequency_cm-1": 846, "lines": [{"frequency_cm-1": 67, "symmetry": "E2", "relative_intensity": null, "raman_active": true, "kinetic_energy": "Mo 66%, O 22%"}, {"frequency_cm-1": 230, "symmetry": "A1 (∥ c)", "relative_intensity": 17, "raman_active": true, "kinetic_energy": "Zn 70%, O 18%"}, {"frequency_cm-1": 282, "symmetry": "E1 (⊥ c)", "relative_intensity": 40, "raman_active": true, "kinetic_energy": "O 83%"}, {"frequency_cm-1": 298, "symmetry": "E1 (⊥ c)", "relative_intensity": 25, "raman_active": true, "kinetic_energy": "O 91%", "motion": "stretches Zn–O"}, {"frequency_cm-1": 439, "symmetry": "E1 (⊥ c)", "relative_intensity": 100, "raman_active": true, "kinetic_energy": "O 95%", "motion": "stretches Mo–O"}, {"frequency_cm-1": 457, "symmetry": "A1 (∥ c)", "relative_intensity": 23, "raman_active": true, "kinetic_energy": "O 66%, Mo 33%"}, {"frequency_cm-1": 474, "symmetry": "E1 (⊥ c)", "relative_intensity": 62, "raman_active": true, "kinetic_energy": "O 98%", "motion": "stretches Mo–O"}, {"frequency_cm-1": 741, "symmetry": "E1 (⊥ c)", "relative_intensity": 42, "raman_active": true, "kinetic_energy": "O 91%", "motion": "stretches Mo–O and Zn–O"}, {"frequency_cm-1": 810, "symmetry": "A1 (∥ c)", "relative_intensity": 23, "raman_active": true, "kinetic_energy": "O 92%", "motion": "stretches Mo–O and Zn–O"}, {"frequency_cm-1": 848, "symmetry": "B1", "relative_intensity": null, "raman_active": false, "kinetic_energy": "O 87%", "motion": "stretches Mo–O"}], "all_absorbing_lines_cm-1": [157, 174, 183, 212, 230, 282, 298, 343, 373, 439, 446, 457, 462, 474, 514, 548, 562, 654, 741, 742, 810], "their_relative_intensities": [1, 3, 1, 3, 17, 40, 25, 11, 3, 100, 7, 23, 0, 62, 11, 6, 12, 1, 42, 8, 23]}, "ground_state": {"method": "r²SCAN+U", "program": "dft", "energy_above_hull_meV_per_atom": 94, "magnetic_order": "none"}, "notes_on_the_results": {"notes": ["The Born charges, as means over directions and each element's atoms, are 2.61 for Zn, 3.44 for Mo and −1.94 for O."]}, "run_times": {"this_property": ["r²SCAN+U DFPT Γ-point phonons, permittivity and Born charges with their ground state (26 atoms, 75 k-points, 144-point k-mesh for the field's response in a reduced basis): 12 min on 16 vCPUs (AMD EPYC)."]}}